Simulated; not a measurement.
{"formula": "Ru2GaGe", "space_group": "P4/mmm", "property": "plasma frequency and Fermi velocity", "method": {"name": "r²SCAN", "program": "The DFT code and BoltzTraP2 26.3.1", "known_error": "In our tests on 28 metals, its plasma frequencies missed the measured ones by 13% in the median and were mostly too high, most of all in the magnets Fe and FeSn, at 1.7 and 2.6 times the measured."}, "notes": ["BoltzTraP2 interpolated the bands from 6072 irreducible k-points. The sums over the Fermi surface are at 300 K, without spin–orbit coupling. The plasma frequency is Drude's, unscreened. All electrons are taken to have one mean free path λ, which isn't calculated. Correlations that make electrons heavier are left out."], "structure": {"cell": {"a": 2.999, "c": 6.01}, "sites": [["Ru", "2g", 0, 0, 0.256], ["Ga", "1c", 0.5, 0.5, 0], ["Ge", "1d", 0.5, 0.5, 0.5]], "relaxed_in": "r²SCAN", "starting_structure": "a calculated one from the Open Quantum Materials Database"}, "values": {"plasma_frequency_eV": 6.96, "rms_fermi_velocity_1e5_m_per_s": 7.04, "resistivity_times_mean_free_path_1e-16_ohm_m2": 8.96, "lowest_plasma_frequency_eV": 6.65, "highest_plasma_frequency_eV": 7.11, "resistivity_times_mean_free_path_along_best_axis_1e-16_ohm_m2": 8.74, "resistivity_times_mean_free_path_along_worst_axis_1e-16_ohm_m2": 9.45}, "ground_state": {"method": "r²SCAN", "program": "dft", "energy_above_hull_meV_per_atom": 3, "magnetic_order": "none"}, "notes_on_the_results": {"notes": ["The plasma frequency is 7.11 eV in the ab plane and 6.65 along c, with a root mean square of 6.96. On their own k-mesh, these sums have 0.51 states per eV and atom at the Fermi level.", "The resistivity times λ is 8.74 × 10⁻¹⁶ Ω m² in the ab plane and 9.45 along c, with a harmonic mean of 8.96."]}, "run_times": {"this_property": ["r²SCAN single point with band energies, 7 runs (4 atoms, 810 k-points): from 9 s (bands at 135 k-points) to 15 s (bands at 845 k-points) on 4 vCPUs (AMD EPYC), summing to 80 s.", "r²SCAN single point with band energies, 4 runs (4 atoms, 810 k-points): from 6 s (bands at 2,024 k-points) to 12 s (bands at 2,176 k-points) on 16 vCPUs (AMD EPYC), summing to 39 s.", "BoltzTraP2, band interpolation and Boltzmann transport, 4 runs (4 atoms): from 10 s (4 bands, 135 irreducible k-points) to 43 s (5 bands, 2,176 irreducible k-points) on 4 vCPUs (AMD EPYC), summing to 77 s.", "BoltzTraP2, band interpolation and Boltzmann transport (4 atoms, 5 bands, 6,072 irreducible k-points): 3.3 min on 32 vCPUs (AMD EPYC).", "Together these used 2.1 vCPU-hours."]}}